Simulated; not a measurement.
{"formula": "Ca6Ge2NF", "space_group": "Fm-3m", "property": "electric field gradients and quadrupole couplings", "method": {"name": "r²SCAN", "program": "dft", "known_error": "In our tests on 74 crystals, 83 quadrupole couplings of various elements lay typically 10% from the measured ones, and within 25% four times in five, though small ones can be far off."}, "notes": ["The gradients are for atoms at rest. Vzz is the tensor's principal value of largest size. A coupling is the size of eQVzz/h, for the isotope's tabulated quadrupole moment Q (Stone, IAEA, INDC(NDS)-0833, 2021)."], "caution": "The crystal's structure or ground state is in some doubt; see the notes after the results.", "values": {"sites": {"Ca": {"Vzz_1e21_V_per_m2": -2.85, "asymmetry": 0.0, "Vzz_axis": "along ⟨100⟩ (along its bonds to F and N)", "isotope": "43Ca", "quadrupole_coupling_size_MHz": 2.81, "highest_NQR_line_MHz": 0.602}, "Ge": {"Vzz_1e21_V_per_m2": 0.0}, "N": {"Vzz_1e21_V_per_m2": 0.0}, "F": {"Vzz_1e21_V_per_m2": 0.0}}}, "structure": {"cell": {"a": 9.545}, "sites": [["Ca", "24e", 0.2424, 0, 0], ["Ge", "8c", 0.25, 0.25, 0.25], ["N", "4a", 0, 0, 0], ["F", "4b", 0.5, 0.5, 0.5]], "relaxed_in": "r²SCAN", "starting_structure": "a calculated one from the Alexandria database"}, "ground_state": {"method": "r²SCAN", "program": "dft", "energy_above_hull_meV_per_atom": 0, "magnetic_order": "none"}, "notes_on_the_results": {"notes": ["Among the atoms of Ca, Vzz lies along 3 different directions.", "The remaining notes are on the crystal's structure and ground state.", "In r²SCAN, a gap as narrow as this crystal's is often half the real one, or less."]}, "run_times": {"this_property": ["r²SCAN single point with electric field gradients (10 atoms, 6×6×6 k-mesh): 5 s on 4 vCPUs (AMD EPYC)."]}}